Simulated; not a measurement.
{"formula": "Sc(H2PO4)3", "space_group": "R3c", "property": "shifts of the vibrations at Γ with pressure", "method": {"name": "harmonic modes at Γ, from force constants by perturbation theory in r²SCAN, in cells with 2% less and more volume, with the shape and atoms relaxed", "program": "The DFT code, with our own scripts for the modes and their slopes", "known_error": "In our tests on 14 insulators without moments, half of 62 measured slopes, all under 10 cm⁻¹ per GPa, were met within 0.4, and nine in ten within 1.1."}, "notes": ["A Grüneisen parameter is −d ln ν/d ln V, and a slope is that times the frequency over the bulk modulus, both at zero pressure and 0 K.", "Under 50 cm⁻¹ neither a Grüneisen parameter nor a slope counts as a value, since a small error in the forces can change them much.", "In our tests, two codes' Grüneisen parameters differed by up to 0.15 for lines above 170 cm⁻¹, and mostly by up to 0.4 for those from 90 to 150, and none under 90 was compared. For a line near 90 cm⁻¹ that pressure softens fast, they were −5.9 and −4.4.", "Polar modes are taken at their transverse frequencies.", "The remaining notes are on the crystal's structure and ground state.", "The gap in r²SCAN is typically 20 to 30% too narrow, by our tests."], "structure": {"cell": {"a": 8.3, "c": 26.02}, "sites": [["Sc", "6a", 0, 0, -0.0006], ["H", "18b", -0.0162, 0.4967, 0.019], ["H", "18b", 0.0526, 0.2615, 0.7622], ["P", "18b", 0.0105, 0.3314, 0.5836], ["O", "18b", 0.0327, 0.5022, 0.9498], ["O", "18b", 0.0541, 0.2285, 0.544], ["O", "18b", 0.1604, 0.4371, 0.622], ["O", "18b", 0.1798, 0.3813, 0.8889]], "relaxed_in": "r²SCAN", "starting_structure": "a calculated one from the Materials Project"}, "values": {"highest_mode_slope_cm-1_per_GPa": -16.0, "highest_mode_gruneisen_parameter": -0.23, "least_gruneisen_parameter_of_modes_from_50_cm-1": -6.1, "modes": [{"frequency_cm-1": 49, "symmetry": "E", "allowed_in": "Raman and infrared", "gruneisen_parameter": null, "slope_cm-1_per_GPa": null, "kinetic_energy_and_motion": "O 76%, P 17%"}, {"frequency_cm-1": 53, "symmetry": "E", "allowed_in": "Raman and infrared", "gruneisen_parameter": -6.1, "slope_cm-1_per_GPa": -6.4, "kinetic_energy_and_motion": "O 76%, P 23%; shifts H₂PO₄ groups"}, {"frequency_cm-1": 73, "symmetry": "A1", "allowed_in": "Raman and infrared", "gruneisen_parameter": 0.0, "slope_cm-1_per_GPa": -0.1, "kinetic_energy_and_motion": "O 83%; turns H₂PO₄ groups"}, {"frequency_cm-1": 83, "symmetry": "A2", "allowed_in": "neither Raman nor infrared", "gruneisen_parameter": -3.4, "slope_cm-1_per_GPa": -5.6, "kinetic_energy_and_motion": "O 94%; turns H₂PO₄ groups"}, {"frequency_cm-1": 85, "symmetry": "E", "allowed_in": "Raman and infrared", "gruneisen_parameter": -1.6, "slope_cm-1_per_GPa": -2.7, "kinetic_energy_and_motion": "O 93%; turns H₂PO₄ groups"}, {"frequency_cm-1": 90, "symmetry": "E", "allowed_in": "Raman and infrared", "gruneisen_parameter": -3.2, "slope_cm-1_per_GPa": -5.8, "kinetic_energy_and_motion": "O 91%; turns H₂PO₄ groups"}, {"frequency_cm-1": 91, "symmetry": "A1", "allowed_in": "Raman and infrared", "gruneisen_parameter": 0.5, "slope_cm-1_per_GPa": 0.9, "kinetic_energy_and_motion": "O 77%, P 21%; shifts H₂PO₄ groups"}, {"frequency_cm-1": 94, "symmetry": "E", "allowed_in": "Raman and infrared", "gruneisen_parameter": -1.8, "slope_cm-1_per_GPa": -3.3, "kinetic_energy_and_motion": "O 80%, P 17%"}, {"frequency_cm-1": 104, "symmetry": "A1", "allowed_in": "Raman and infrared", "gruneisen_parameter": -1.6, "slope_cm-1_per_GPa": -3.4, "kinetic_energy_and_motion": "O 88%; turns H₂PO₄ groups"}, {"frequency_cm-1": 105, "symmetry": "A2", "allowed_in": "neither Raman nor infrared", "gruneisen_parameter": 1.8, "slope_cm-1_per_GPa": 3.8, "kinetic_energy_and_motion": "O 71%, P 25%; shifts H₂PO₄ groups"}, {"frequency_cm-1": 128, "symmetry": "E", "allowed_in": "Raman and infrared", "gruneisen_parameter": 0.4, "slope_cm-1_per_GPa": 1.1, "kinetic_energy_and_motion": "O 82%"}, {"frequency_cm-1": 137, "symmetry": "E", "allowed_in": "Raman and infrared", "gruneisen_parameter": 2.6, "slope_cm-1_per_GPa": 7.2, "kinetic_energy_and_motion": "O 72%"}, {"frequency_cm-1": 138, "symmetry": "A2", "allowed_in": "neither Raman nor infrared", "gruneisen_parameter": 0.4, "slope_cm-1_per_GPa": 1.1, "kinetic_energy_and_motion": "O 72%, P 22%; shifts H₂PO₄ groups"}, {"frequency_cm-1": 157, "symmetry": "A1", "allowed_in": "Raman and infrared", "gruneisen_parameter": -0.7, "slope_cm-1_per_GPa": -2.2, "kinetic_energy_and_motion": "O 65%, P 18%, Sc 16%"}, {"frequency_cm-1": 162, "symmetry": "E", "allowed_in": "Raman and infrared", "gruneisen_parameter": 0.8, "slope_cm-1_per_GPa": 2.5, "kinetic_energy_and_motion": "O 79%, P 19%; shifts H₂PO₄ groups"}, {"frequency_cm-1": 169, "symmetry": "A2", "allowed_in": "neither Raman nor infrared", "gruneisen_parameter": 0.5, "slope_cm-1_per_GPa": 1.7, "kinetic_energy_and_motion": "O 84%; turns H₂PO₄ groups"}, {"frequency_cm-1": 171, "symmetry": "E", "allowed_in": "Raman and infrared", "gruneisen_parameter": -0.43, "slope_cm-1_per_GPa": -1.4, "kinetic_energy_and_motion": "O 66%, Sc 19%"}, {"frequency_cm-1": 176, "symmetry": "A2", "allowed_in": "neither Raman nor infrared", "gruneisen_parameter": 0.76, "slope_cm-1_per_GPa": 2.7, "kinetic_energy_and_motion": "O 93%; turns H₂PO₄ groups"}, {"frequency_cm-1": 197, "symmetry": "E", "allowed_in": "Raman and infrared", "gruneisen_parameter": 0.74, "slope_cm-1_per_GPa": 2.9, "kinetic_energy_and_motion": "O 90%; turns H₂PO₄ groups"}, {"frequency_cm-1": 202, "symmetry": "A1", "allowed_in": "Raman and infrared", "gruneisen_parameter": 1.12, "slope_cm-1_per_GPa": 4.5, "kinetic_energy_and_motion": "O 93%; turns H₂PO₄ groups"}, {"frequency_cm-1": 259, "symmetry": "E", "allowed_in": "Raman and infrared", "gruneisen_parameter": 2.19, "slope_cm-1_per_GPa": 11.3, "kinetic_energy_and_motion": "O 75%, P 18%; shifts H₂PO₄ groups"}, {"frequency_cm-1": 283, "symmetry": "A2", "allowed_in": "neither Raman nor infrared", "gruneisen_parameter": 1.11, "slope_cm-1_per_GPa": 6.3, "kinetic_energy_and_motion": "O 63%, Sc 21%, P 15%"}, {"frequency_cm-1": 295, "symmetry": "E", "allowed_in": "Raman and infrared", "gruneisen_parameter": 0.89, "slope_cm-1_per_GPa": 5.2, "kinetic_energy_and_motion": "Sc 49%, O 45%"}, {"frequency_cm-1": 303, "symmetry": "A2", "allowed_in": "neither Raman nor infrared", "gruneisen_parameter": 0.55, "slope_cm-1_per_GPa": 3.3, "kinetic_energy_and_motion": "O 51%, Sc 39%"}, {"frequency_cm-1": 312, "symmetry": "A1", "allowed_in": "Raman and infrared", "gruneisen_parameter": 1.57, "slope_cm-1_per_GPa": 9.7, "kinetic_energy_and_motion": "Sc 52%, O 45%"}, {"frequency_cm-1": 320, "symmetry": "A1", "allowed_in": "Raman and infrared", "gruneisen_parameter": 0.14, "slope_cm-1_per_GPa": 0.9, "kinetic_energy_and_motion": "O 88%; bends H₂PO₄ groups"}, {"frequency_cm-1": 321, "symmetry": "E", "allowed_in": "Raman and infrared", "gruneisen_parameter": 1.13, "slope_cm-1_per_GPa": 7.3, "kinetic_energy_and_motion": "O 59%, Sc 36%"}, {"frequency_cm-1": 323, "symmetry": "A2", "allowed_in": "neither Raman nor infrared", "gruneisen_parameter": 0.54, "slope_cm-1_per_GPa": 3.5, "kinetic_energy_and_motion": "O 65%, Sc 23%; bends H₂PO₄ groups"}, {"frequency_cm-1": 327, "symmetry": "E", "allowed_in": "Raman and infrared", "gruneisen_parameter": 0.52, "slope_cm-1_per_GPa": 3.4, "kinetic_energy_and_motion": "O 79%; bends H₂PO₄ groups"}, {"frequency_cm-1": 335, "symmetry": "E", "allowed_in": "Raman and infrared", "gruneisen_parameter": 0.34, "slope_cm-1_per_GPa": 2.2, "kinetic_energy_and_motion": "O 78%; bends H₂PO₄ groups"}, {"frequency_cm-1": 368, "symmetry": "E", "allowed_in": "Raman and infrared", "gruneisen_parameter": 0.38, "slope_cm-1_per_GPa": 2.8, "kinetic_energy_and_motion": "O 84%; bends H₂PO₄ groups"}, {"frequency_cm-1": 387, "symmetry": "A2", "allowed_in": "neither Raman nor infrared", "gruneisen_parameter": 0.4, "slope_cm-1_per_GPa": 3.1, "kinetic_energy_and_motion": "O 90%; bends H₂PO₄ groups"}, {"frequency_cm-1": 391, "symmetry": "E", "allowed_in": "Raman and infrared", "gruneisen_parameter": 0.32, "slope_cm-1_per_GPa": 2.5, "kinetic_energy_and_motion": "O 91%; bends H₂PO₄ groups"}, {"frequency_cm-1": 415, "symmetry": "A1", "allowed_in": "Raman and infrared", "gruneisen_parameter": 0.5, "slope_cm-1_per_GPa": 4.1, "kinetic_energy_and_motion": "O 91%; bends H₂PO₄ groups"}, {"frequency_cm-1": 477, "symmetry": "E", "allowed_in": "Raman and infrared", "gruneisen_parameter": 0.11, "slope_cm-1_per_GPa": 1.0, "kinetic_energy_and_motion": "O 69%, P 23%; bends H₂PO₄ groups"}, {"frequency_cm-1": 481, "symmetry": "E", "allowed_in": "Raman and infrared", "gruneisen_parameter": -0.03, "slope_cm-1_per_GPa": -0.3, "kinetic_energy_and_motion": "O 69%, P 26%; bends H₂PO₄ groups"}, {"frequency_cm-1": 489, "symmetry": "A1", "allowed_in": "Raman and infrared", "gruneisen_parameter": 0.05, "slope_cm-1_per_GPa": 0.4, "kinetic_energy_and_motion": "O 75%, P 20%; bends H₂PO₄ groups"}, {"frequency_cm-1": 489, "symmetry": "A2", "allowed_in": "neither Raman nor infrared", "gruneisen_parameter": -0.06, "slope_cm-1_per_GPa": -0.5, "kinetic_energy_and_motion": "O 70%, P 24%; bends H₂PO₄ groups"}, {"frequency_cm-1": 512, "symmetry": "A1", "allowed_in": "Raman and infrared", "gruneisen_parameter": 0.25, "slope_cm-1_per_GPa": 2.5, "kinetic_energy_and_motion": "O 58%, P 27%; bends H₂PO₄ groups"}, {"frequency_cm-1": 518, "symmetry": "A2", "allowed_in": "neither Raman nor infrared", "gruneisen_parameter": 0.35, "slope_cm-1_per_GPa": 3.6, "kinetic_energy_and_motion": "O 53%, P 22%, H 18%; bends H₂PO₄ groups"}, {"frequency_cm-1": 519, "symmetry": "E", "allowed_in": "Raman and infrared", "gruneisen_parameter": 0.48, "slope_cm-1_per_GPa": 5.0, "kinetic_energy_and_motion": "O 62%, H 19%, P 17%; bends H₂PO₄ groups"}, {"frequency_cm-1": 522, "symmetry": "E", "allowed_in": "Raman and infrared", "gruneisen_parameter": 0.49, "slope_cm-1_per_GPa": 5.1, "kinetic_energy_and_motion": "O 55%, P 23%; bends H₂PO₄ groups"}, {"frequency_cm-1": 526, "symmetry": "A1", "allowed_in": "Raman and infrared", "gruneisen_parameter": 0.51, "slope_cm-1_per_GPa": 5.3, "kinetic_energy_and_motion": "O 55%, P 27%; bends H₂PO₄ groups"}, {"frequency_cm-1": 541, "symmetry": "E", "allowed_in": "Raman and infrared", "gruneisen_parameter": 0.48, "slope_cm-1_per_GPa": 5.2, "kinetic_energy_and_motion": "O 62%, P 25%; bends H₂PO₄ groups"}, {"frequency_cm-1": 546, "symmetry": "E", "allowed_in": "Raman and infrared", "gruneisen_parameter": 0.48, "slope_cm-1_per_GPa": 5.2, "kinetic_energy_and_motion": "O 59%, P 23%; bends H₂PO₄ groups"}, {"frequency_cm-1": 546, "symmetry": "A2", "allowed_in": "neither Raman nor infrared", "gruneisen_parameter": 0.38, "slope_cm-1_per_GPa": 4.2, "kinetic_energy_and_motion": "O 67%, P 27%; bends H₂PO₄ groups"}, {"frequency_cm-1": 575, "symmetry": "E", "allowed_in": "Raman and infrared", "gruneisen_parameter": 0.62, "slope_cm-1_per_GPa": 7.1, "kinetic_energy_and_motion": "H 77%, O 17%; bends H₂PO₄ groups"}, {"frequency_cm-1": 581, "symmetry": "E", "allowed_in": "Raman and infrared", "gruneisen_parameter": 0.49, "slope_cm-1_per_GPa": 5.7, "kinetic_energy_and_motion": "H 83%; bends H₂PO₄ groups"}, {"frequency_cm-1": 607, "symmetry": "A1", "allowed_in": "Raman and infrared", "gruneisen_parameter": 0.81, "slope_cm-1_per_GPa": 9.8, "kinetic_energy_and_motion": "H 94%; bends H₂PO₄ groups"}, {"frequency_cm-1": 619, "symmetry": "E", "allowed_in": "Raman and infrared", "gruneisen_parameter": 1.15, "slope_cm-1_per_GPa": 14.2, "kinetic_energy_and_motion": "H 81%, O 18%; bends H₂PO₄ groups"}, {"frequency_cm-1": 622, "symmetry": "E", "allowed_in": "Raman and infrared", "gruneisen_parameter": 1.17, "slope_cm-1_per_GPa": 14.5, "kinetic_energy_and_motion": "H 82%, O 16%; bends H₂PO₄ groups"}, {"frequency_cm-1": 627, "symmetry": "A2", "allowed_in": "neither Raman nor infrared", "gruneisen_parameter": 0.62, "slope_cm-1_per_GPa": 7.8, "kinetic_energy_and_motion": "H 91%; bends H₂PO₄ groups"}, {"frequency_cm-1": 671, "symmetry": "A2", "allowed_in": "neither Raman nor infrared", "gruneisen_parameter": 1.05, "slope_cm-1_per_GPa": 14.1, "kinetic_energy_and_motion": "H 71%, O 26%; bends H₂PO₄ groups"}, {"frequency_cm-1": 676, "symmetry": "A1", "allowed_in": "Raman and infrared", "gruneisen_parameter": 0.93, "slope_cm-1_per_GPa": 12.5, "kinetic_energy_and_motion": "H 75%, O 24%; bends H₂PO₄ groups"}, {"frequency_cm-1": 880, "symmetry": "E", "allowed_in": "Raman and infrared", "gruneisen_parameter": 0.22, "slope_cm-1_per_GPa": 3.8, "kinetic_energy_and_motion": "O 71%, P 24%; stretches P–O"}, {"frequency_cm-1": 882, "symmetry": "E", "allowed_in": "Raman and infrared", "gruneisen_parameter": 0.18, "slope_cm-1_per_GPa": 3.2, "kinetic_energy_and_motion": "O 76%, P 22%; stretches P–O symmetrically"}, {"frequency_cm-1": 884, "symmetry": "A2", "allowed_in": "neither Raman nor infrared", "gruneisen_parameter": 0.16, "slope_cm-1_per_GPa": 2.9, "kinetic_energy_and_motion": "O 73%, P 21%; stretches P–O symmetrically"}, {"frequency_cm-1": 886, "symmetry": "A1", "allowed_in": "Raman and infrared", "gruneisen_parameter": 0.1, "slope_cm-1_per_GPa": 1.7, "kinetic_energy_and_motion": "O 75%, P 23%; stretches P–O"}, {"frequency_cm-1": 901, "symmetry": "A1", "allowed_in": "Raman and infrared", "gruneisen_parameter": 0.4, "slope_cm-1_per_GPa": 7.2, "kinetic_energy_and_motion": "O 62%, P 36%; stretches P–O antisymmetrically"}, {"frequency_cm-1": 909, "symmetry": "E", "allowed_in": "Raman and infrared", "gruneisen_parameter": 0.31, "slope_cm-1_per_GPa": 5.6, "kinetic_energy_and_motion": "O 60%, P 37%; stretches P–O antisymmetrically"}, {"frequency_cm-1": 934, "symmetry": "A2", "allowed_in": "neither Raman nor infrared", "gruneisen_parameter": 0.23, "slope_cm-1_per_GPa": 4.3, "kinetic_energy_and_motion": "O 54%, P 42%; stretches P–O antisymmetrically"}, {"frequency_cm-1": 938, "symmetry": "E", "allowed_in": "Raman and infrared", "gruneisen_parameter": 0.25, "slope_cm-1_per_GPa": 4.7, "kinetic_energy_and_motion": "O 58%, P 40%; stretches P–O antisymmetrically"}, {"frequency_cm-1": 1117, "symmetry": "E", "allowed_in": "Raman and infrared", "gruneisen_parameter": 0.36, "slope_cm-1_per_GPa": 8.1, "kinetic_energy_and_motion": "H 60%, O 35%; bends H₂PO₄ groups"}, {"frequency_cm-1": 1117, "symmetry": "A1", "allowed_in": "Raman and infrared", "gruneisen_parameter": 0.29, "slope_cm-1_per_GPa": 6.3, "kinetic_energy_and_motion": "H 73%, O 23%; bends H₂PO₄ groups"}, {"frequency_cm-1": 1132, "symmetry": "E", "allowed_in": "Raman and infrared", "gruneisen_parameter": 0.48, "slope_cm-1_per_GPa": 10.8, "kinetic_energy_and_motion": "O 62%, P 20%, H 18%; stretches P–O symmetrically"}, {"frequency_cm-1": 1133, "symmetry": "A2", "allowed_in": "neither Raman nor infrared", "gruneisen_parameter": 0.52, "slope_cm-1_per_GPa": 11.6, "kinetic_energy_and_motion": "O 75%, P 22%; stretches P–O symmetrically"}, {"frequency_cm-1": 1139, "symmetry": "E", "allowed_in": "Raman and infrared", "gruneisen_parameter": 0.49, "slope_cm-1_per_GPa": 11.1, "kinetic_energy_and_motion": "O 66%, P 21%; stretches P–O symmetrically"}, {"frequency_cm-1": 1153, "symmetry": "E", "allowed_in": "Raman and infrared", "gruneisen_parameter": 0.32, "slope_cm-1_per_GPa": 7.3, "kinetic_energy_and_motion": "H 71%, O 22%; bends H₂PO₄ groups"}, {"frequency_cm-1": 1157, "symmetry": "A2", "allowed_in": "neither Raman nor infrared", "gruneisen_parameter": 0.26, "slope_cm-1_per_GPa": 6.1, "kinetic_energy_and_motion": "H 89%; bends H₂PO₄ groups"}, {"frequency_cm-1": 1187, "symmetry": "E", "allowed_in": "Raman and infrared", "gruneisen_parameter": 0.45, "slope_cm-1_per_GPa": 10.5, "kinetic_energy_and_motion": "O 51%, P 28%, H 21%; stretches P–O antisymmetrically"}, {"frequency_cm-1": 1200, "symmetry": "A1", "allowed_in": "Raman and infrared", "gruneisen_parameter": 0.47, "slope_cm-1_per_GPa": 11.2, "kinetic_energy_and_motion": "O 68%, P 20%; stretches P–O symmetrically"}, {"frequency_cm-1": 1201, "symmetry": "A2", "allowed_in": "neither Raman nor infrared", "gruneisen_parameter": 0.37, "slope_cm-1_per_GPa": 8.8, "kinetic_energy_and_motion": "H 70%, O 24%; bends H₂PO₄ groups"}, {"frequency_cm-1": 1209, "symmetry": "A1", "allowed_in": "Raman and infrared", "gruneisen_parameter": 0.35, "slope_cm-1_per_GPa": 8.4, "kinetic_energy_and_motion": "O 39%, P 34%, H 27%; stretches P–O antisymmetrically"}, {"frequency_cm-1": 1215, "symmetry": "E", "allowed_in": "Raman and infrared", "gruneisen_parameter": 0.33, "slope_cm-1_per_GPa": 8.0, "kinetic_energy_and_motion": "H 69%, O 19%; bends H₂PO₄ groups"}, {"frequency_cm-1": 1233, "symmetry": "E", "allowed_in": "Raman and infrared", "gruneisen_parameter": 0.38, "slope_cm-1_per_GPa": 9.3, "kinetic_energy_and_motion": "O 35%, P 34%, H 31%; stretches P–O antisymmetrically"}, {"frequency_cm-1": 1258, "symmetry": "A1", "allowed_in": "Raman and infrared", "gruneisen_parameter": 0.35, "slope_cm-1_per_GPa": 8.8, "kinetic_energy_and_motion": "H 68%, O 18%; bends H₂PO₄ groups"}, {"frequency_cm-1": 1260, "symmetry": "E", "allowed_in": "Raman and infrared", "gruneisen_parameter": 0.3, "slope_cm-1_per_GPa": 7.5, "kinetic_energy_and_motion": "H 76%; bends H₂PO₄ groups"}, {"frequency_cm-1": 1371, "symmetry": "A2", "allowed_in": "neither Raman nor infrared", "gruneisen_parameter": 0.38, "slope_cm-1_per_GPa": 10.3, "kinetic_energy_and_motion": "O 48%, P 37%, H 15%; stretches P–O antisymmetrically"}, {"frequency_cm-1": 3381, "symmetry": "E", "allowed_in": "Raman and infrared", "gruneisen_parameter": -0.44, "slope_cm-1_per_GPa": -29.8, "kinetic_energy_and_motion": "H 94%; stretches O–H"}, {"frequency_cm-1": 3381, "symmetry": "A1", "allowed_in": "Raman and infrared", "gruneisen_parameter": -0.45, "slope_cm-1_per_GPa": -30.3, "kinetic_energy_and_motion": "H 94%; stretches O–H"}, {"frequency_cm-1": 3425, "symmetry": "A2", "allowed_in": "neither Raman nor infrared", "gruneisen_parameter": -0.49, "slope_cm-1_per_GPa": -33.6, "kinetic_energy_and_motion": "H 94%; stretches O–H"}, {"frequency_cm-1": 3437, "symmetry": "E", "allowed_in": "Raman and infrared", "gruneisen_parameter": -0.2, "slope_cm-1_per_GPa": -13.6, "kinetic_energy_and_motion": "H 94%; stretches O–H"}, {"frequency_cm-1": 3444, "symmetry": "E", "allowed_in": "Raman and infrared", "gruneisen_parameter": -0.44, "slope_cm-1_per_GPa": -30.4, "kinetic_energy_and_motion": "H 94%; stretches O–H"}, {"frequency_cm-1": 3464, "symmetry": "A1", "allowed_in": "Raman and infrared", "gruneisen_parameter": -0.25, "slope_cm-1_per_GPa": -17.4, "kinetic_energy_and_motion": "H 94%; stretches O–H"}, {"frequency_cm-1": 3484, "symmetry": "A2", "allowed_in": "neither Raman nor infrared", "gruneisen_parameter": -0.14, "slope_cm-1_per_GPa": -10.0, "kinetic_energy_and_motion": "H 94%; stretches O–H"}, {"frequency_cm-1": 3495, "symmetry": "E", "allowed_in": "Raman and infrared", "gruneisen_parameter": -0.23, "slope_cm-1_per_GPa": -16.0, "kinetic_energy_and_motion": "H 94%; stretches O–H"}], "bulk_modulus_GPa": 50, "percent_change_of_axes_for_1_percent_of_volume": {"a": 0.42, "c": 0.16}}, "ground_state": {"method": "r²SCAN", "program": "dft", "energy_above_hull_meV_per_atom": 0, "magnetic_order": "none"}, "notes_on_the_results": {"notes": ["A separate calculation of its harmonic spectrum, by frozen waves, found no imaginary mode at its own wavevectors."]}, "run_times": {"this_property": ["r²SCAN relaxation in a fixed cell, 5 runs (44 atoms, 108 k-points): from 25 s (2 steps) to 50 s (7 steps) on 16 vCPUs (AMD EPYC), summing to 3.0 min.", "r²SCAN DFPT Γ-point phonons with their ground state, 3 runs (44 atoms, 25 k-points): 1.7 to 4.0 min each on 16 vCPUs (Intel Xeon), summing to 9.4 min.", "Together these used 3.3 vCPU-hours."]}}